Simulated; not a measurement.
{"formula": "K2Se2O7", "space_group": "C2/c", "property": "Seebeck coefficient against doping and temperature", "of": {"carriers": "electrons"}, "method": {"name": "Boltzmann equation at a constant relaxation time, on HSE06's bands with spin–orbit coupling, as our own script fitted them to its levels and r²SCAN's", "program": "The DFT code and BoltzTraP2 26.3.1", "known_error": "In our only tests with gaps over 1 eV in r²SCAN, on three oxides and TiCoSb, whose gaps reach 2.2 eV, it fell short of all 14 measured coefficients, typically by a third."}, "notes": ["BoltzTraP2 interpolated the bands from 65 k-points that symmetry leaves distinct, and misses further points near the edges by about 1 meV.", "Each mass is that of one parabolic band with as many electrons and the same conductivity or Seebeck coefficient.", "The values without an axis are for grains of all orientations side by side. In so low a symmetry the axes are the conductivity's principal ones, which are found anew at each doping and temperature.", "While one sign of carrier conducts, the coefficient depends on how the relaxation time changes with energy, and not on its length. The second set of values has scattering in proportion to the density of states, which in doped crystals missed measurements by more, nearly always falling short, and sometimes had the wrong sign.", "The highest power factor is sought among the dopings of 10¹⁷ to 10²¹ per cm³ that give the coefficient the carriers' own sign, and leave the Fermi level within 0.5 eV of the gap.", "Doping only moves the Fermi level in the static crystal's bands, which is crude at 10²¹ per cm³. Phonon drag and polarons are left out, and whether the crystal can be so doped or so heated isn't calculated.", "The remaining notes are on the crystal's structure and ground state.", "The gap in r²SCAN is typically 20 to 30% too narrow, by our tests."], "caution": "The crystal's structure or ground state is in some doubt; see the notes after the results.", "structure": {"cell": {"a": 12.833, "b": 7.536, "c": 7.499, "beta": 93.84}, "sites": [["K", "8f", 0.1454, 0.1469, 0.3668], ["Se", "8f", 0.1064, 0.321, 0.8717], ["O", "4e", 0, 0.5655, 0.25], ["O", "8f", 0.0557, 0.1988, 0.0216], ["O", "8f", 0.1632, 0.2001, 0.7279], ["O", "8f", 0.174, 0.4889, 0.9462]], "relaxed_in": "r²SCAN", "starting_structure": "a calculated one from the Materials Project"}, "values": {"net_doping_per_cm3": [1e+18, 1e+19, 1e+20, 1e+21], "seebeck_coefficient_microvolt_per_K": {"300 K": [-447, -253, -93, -21], "600 K": [-539, -343, -161, -39], "900 K": [-593, -396, -206, -55]}, "seebeck_coefficient_with_scattering_by_density_of_states_microvolt_per_K": {"300 K": [-394, -205, -58, 2], "600 K": [-484, -288, -112, 2], "900 K": [-535, -338, -151, -3]}, "seebeck_coefficient_by_axis_microvolt_per_K": {"best conducting": {"300 K": [-447, -253, -94, -23], "600 K": [-541, -344, -163, -43], "900 K": [-596, -399, -210, -60]}, "second": {"300 K": [-446, -253, -93, -21], "600 K": [-538, -342, -159, -39], "900 K": [-591, -394, -204, -53]}, "third": {"300 K": [-447, -254, -92, -18], "600 K": [-538, -341, -159, -35], "900 K": [-591, -394, -204, -50]}}, "conductivity_over_relaxation_time_1e18_per_ohm_m_s": {"300 K": [0.039, 0.39, 3.6, 26], "600 K": [0.036, 0.36, 3.5, 24], "900 K": [0.034, 0.33, 3.2, 22]}, "conductivity_over_relaxation_time_by_axis_1e18_per_ohm_m_s": {"best conducting": {"300 K": [0.048, 0.47, 4.4, 34], "600 K": [0.045, 0.44, 4.3, 32], "900 K": [0.041, 0.41, 4.0, 29]}, "second": {"300 K": [0.035, 0.35, 3.3, 22], "600 K": [0.032, 0.32, 3.1, 21], "900 K": [0.03, 0.29, 2.8, 19]}, "third": {"300 K": [0.035, 0.35, 3.2, 22], "600 K": [0.032, 0.32, 3.1, 20], "900 K": [0.03, 0.29, 2.8, 18]}}, "fermi_level_above_the_conduction_band_bottom_eV": {"300 K": [-0.07, 0.0, 0.1, 0.42], "600 K": [-0.2, -0.07, 0.08, 0.41], "900 K": [-0.35, -0.17, 0.04, 0.38]}, "conductivity_mass_in_electron_masses": {"300 K": [0.72, 0.72, 0.77, 1.1], "600 K": [0.77, 0.78, 0.81, 1.2], "900 K": [0.84, 0.84, 0.88, 1.3]}, "seebeck_mass_in_electron_masses": {"300 K": [0.7, 0.7, 0.71, 0.7], "600 K": [0.71, 0.71, 0.73, 0.66], "900 K": [0.72, 0.72, 0.73, 0.62]}, "highest_power_factor_over_relaxation_time_1e10_W_per_m_K2_s": {"300 K": 3.4, "600 K": 9.1, "900 K": 15}, "doping_at_that_power_factor_per_cm3": {"300 K": 5e+19, "600 K": 1e+20, "900 K": 2e+20}, "seebeck_coefficient_at_that_power_factor_microvolt_per_K": {"300 K": -136, "600 K": -140, "900 K": -153}, "gap_of_these_bands_eV": 5.34}, "ground_state": {"method": "r²SCAN", "program": "dft", "energy_above_hull_meV_per_atom": 0, "magnetic_order": "none"}, "notes_on_the_results": {"notes": ["The bands are r²SCAN's, corrected by a fit to HSE06's own levels at 38 k-points. Near the edges the fit misses a point that is left out of it by about 2 meV, on average.", "The bands have a gap of 5.34 eV, against a gap of 4.03 eV in r²SCAN with spin–orbit coupling.", "Within 0.3 eV of their bottom, the conduction bands have minima at Γ (one valley).", "The remaining notes are on the crystal's structure and ground state.", "Learned potentials relaxed some other structures of this formula and put them higher, and DFT didn't calculate them, so one may still be lower."]}, "run_times": {"this_property": ["r²SCAN+SOC single point with band energies, 4 runs (22 atoms, 3×3×3 k-mesh): from 11 s (bands at 8 k-points) to 88 s (bands at 66 k-points) on 16 vCPUs, summing to 2.4 min.", "Gaussian-process model of a hybrid's correction to the bands, 3 runs: 1 to 2 s each on 4 vCPUs (AMD EPYC), summing to 4 s.", "HSE06+SOC single point with band energies, 5 runs (22 atoms, 18 k-points, bands at 6 k-points, light settings): 54 s to 1.8 min each on 32 vCPUs, summing to 6.2 min.", "BoltzTraP2, band interpolation and Boltzmann transport (22 atoms, 19 bands, 65 irreducible k-points): 5 s on 4 vCPUs (AMD EPYC).", "BoltzTraP2, band interpolation and search for valleys (22 atoms, 19 bands, 65 irreducible k-points): 2 s on 4 vCPUs (AMD EPYC).", "Together these used 4.0 vCPU-hours."]}}